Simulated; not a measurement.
{"material": "Pnma Ni₂Si(101) on Pm-3m TiTc(111)", "family": "joints between two conductors", "design": {"substrate": "TiTc", "film": "Ni2Si", "fit": 1}, "method": "One abrupt interface between two stoichiometric slabs in vacuum, at 0 K, with the film strained to the substrate. Indices are on the axes of each space group's standard setting. Each crystal was relaxed beforehand in r²SCAN+rVV10 in VASP. The learned potential PET-MAD ranked its faces and endings, and with D3 chose the arrangement, and but for magnetic metals and some other magnets set the film's thinning and inner displacements and each slab's far face, which DFT holds as they are. r²SCAN+rVV10 in our DFT code (PAW, 480 eV, dipole correction) relaxed up to 6 Å on each side of the interface, and the same atoms of each slab alone, for up to three pairs of endings. The values are those of the pair with the highest work of separation less the cost of its two cuts, which is the potential's less what the bare slabs gain in DFT.", "check_against_measurements": {"summary": "The works were compared with published values for 30 pairs. The 6 pairs of solid elements, whose values rest on estimated surface energies, were 0.27 J/m² off (root mean square), but the 24 of a metal on a carbide, nitride or boride, mostly measured as liquid drops and then raised by 28% (the median by which the solid metals' calculated surface energies exceed their liquids' measured surface tensions), were 1.3 J/m² too high on average, and their differences hardly beat predicting none (1.15 against 1.26 J/m²). The work functions of 41 faces, nearly all of elements, were 0.31 eV off, and 0.11 eV too low on average. Works between other compounds, and the distance, are unchecked. About a fifth of the library was added after this comparison: most of its magnets, ordered alloys and semimetals, every crystal of over 24 atoms, and those with Pr, Nd or a noble gas.", "properties": {"work of separation": {"bar": "missed, with an error in a change of 1.18 J/m², against a bar of 0.45 and 1.44 for predicting no change", "least_change_taken_as_resolved": "1.45 J/m²"}, "contact potential": {"bar": "missed, with an error in a change of 0.41 eV, against a bar of 0.30 and 0.82 for predicting no change", "least_change_taken_as_resolved": "0.45 eV"}}}, "warnings": ["Nothing tests how far the two crystals would react in time, or whether this interface could be grown. Other faces, endings or oxygen contents can give very different values."], "substrate": {"formula": "TiTc", "space_group": "Pm-3m", "lattice_lengths_A": [3.088, 3.088, 3.088], "face": "(111)", "cells_in_the_ending": 1, "outer_planes_before_relaxing": "Tc, Ti at 0.9 Å, Tc at 1.8 Å, Ti at 2.7 Å", "on_the_relaxed_bare_face": "each element's outermost atom lies at a depth of 0.0 Å for Tc and 0.7 Å for Ti", "bare_work_function_eV": 4.35}, "film": {"formula": "Ni2Si", "space_group": "Pnma", "lattice_lengths_A": [4.913, 3.698, 6.996], "face": "(101)", "cells_in_the_ending": 1, "outer_planes_before_relaxing": "Ni₂Si, NiSi at 0.8 Å, NiSi at 1.8 Å, Ni₂Si at 2.4 Å", "on_the_relaxed_bare_face": "each element's outermost atom lies at a depth of 0.0 Å for Si and 0.2 Å for Ni", "note": "The lattice lengths are the unstrained crystal's, and the bare levels the strained film's.", "bare_work_function_eV": 4.64}, "fit": "2 cells of Ni₂Si(101) on 4 of TiTc(111), with [010] along [1-21], in 66.1 Å² and 128 atoms; the film is strained by +2.3% and +2.2% in the plane and −2.6% along its normal", "values": {"work_of_separation_J_per_m2": 4.57, "shortest_distance_across_A": 2.35, "contact_potential_eV": 0.29}, "standard_errors": {"work_of_separation_J_per_m2": 0.1, "contact_potential_eV": 0.41, "shortest_distance_across_A": 0.03}, "definitions": {"work_of_separation_J_per_m2": "The energy to part the interface into two relaxed slabs, with the film still strained.", "shortest_distance_across_A": "The shortest distance between an atom of the substrate and one of the film.", "contact_potential_eV": "The film's work function less the substrate's, on the bare faces that join.", "standard_errors": "Rough allowances for tied endings, a field in a slab, charge in r²SCAN's bands or a semimetal's gap on the k-mesh. They aren't statistical, and leave out the method's own error."}, "search": ["the learned potential PET-MAD, with D3's dispersion, relaxed 96 placings of 6 pairs of endings, and has a work of separation of 5.07 J/m² for this one", "TiTc ends, before relaxing and in one cell of its face, in Tc, Ti at 0.9 Å, Tc at 1.8 Å, Ti at 2.7 Å", "Ni₂Si ends, before relaxing and in one cell of its face, in Ni₂Si, NiSi at 0.8 Å, NiSi at 1.8 Å, Ni₂Si at 2.4 Å"], "other_endings": ["in the same DFT with Ni₂Si ending in NiSi, Ni₂Si at 0.7 Å, Ni at 1.2 Å, NiSi at 2.2 Å, which ranks 0.04 J/m² behind: contact potential +0.62 eV and work of separation 4.39 J/m², with a bare work function of 4.97 eV for Ni₂Si and Ni–Tc nearest across (its joined cell's furthest atom, of Si, moved 1.67 Å; less sure, for a rearranged joined cell and the start of a reaction or of mixing)", "in the same DFT with TiTc ending in Ti, Tc at 0.9 Å, Ti at 1.8 Å, Tc at 2.7 Å and Ni₂Si ending in NiSi, Ni₂ at 0.5 Å, NiSi at 1.0 Å, NiSi at 2.1 Å, which ranks 0.17 J/m² behind: contact potential +1.10 eV and work of separation 4.38 J/m², with a bare work function of 3.80 eV for TiTc, a bare work function of 4.91 eV for Ni₂Si and Ni–Ti nearest across (its joined cell's furthest atom, of Ni, moved 2.08 Å; less sure, for a rearranged joined cell)", "another pair of endings ties with the first, in this ranking or in the potential's alone, so its values could have come first"], "bonding": "shortest distance across 2.35 Å (Ni–Tc, the film's atom first); contacts within 1.17 times their covalent radii and 0.7 Å of both atoms' shortest: Ni–Tc 21.2 per nm² at 2.35–2.94 Å, Si–Tc 19.7 per nm² at 2.38–2.74 Å, Ni–Ti 7.6 per nm² at 2.45–3.08 Å, Si–Ti 12.1 per nm² at 2.83–3.02 Å", "structure": {"cell_A": [[0.0, 7.564, 0.0], [-8.734, 0.0, 0.0], [0.0, 0.0, 38.4]], "symbols": "Ti Tc Ti Tc Ti Tc Ti Tc Ti Tc Ti Tc Ti Tc Ti Tc Ti Tc Ti Tc Ti Tc Ti Tc Ti Tc Ti Tc Ti Tc Ti Tc Ti Tc Ti Tc Ti Tc Ti Tc Ti Tc Ti Tc Ti Tc Ti Tc Ti Tc Ti Tc Ti Tc Ti Tc Ni Ni Si Ni Ni Ni Si Si Ni Ni Ni Si Ni Ni Si Ni Ni Ni Si Si Ni Ni Ni Si Ni Ni Si Ni Ni Ni Si Si Ni Ni Ni Si Ni Ni Si Ni Ni Ni Si Si Ni Ni Ni Si Ni Ni Si Ni Ni Ni Si Si Ni Ni Ni Si Ni Ni Si Ni Ni Ni Si Si Ni Ni Ni Si", "substrate_atoms": 56, "positions_from_the_learned_potential_A": [[-4.36, 2.51, 7.5], [-2.18, 1.25, 8.3], [-4.36, 7.56, 9.1], [-4.37, 2.52, 9.97], [-2.18, 1.26, 10.9], [-4.37, 7.56, 11.76], [-4.37, 2.52, 12.64], [-2.18, 1.26, 13.53], [-4.38, 7.56, 14.38], [-4.39, 2.53, 15.24], [-2.13, 1.26, 16.15], [-4.41, 7.55, 16.97], [-4.35, 2.53, 17.74], [-2.36, 1.25, 18.72], [-6.55, 6.29, 7.5], [-4.37, 5.04, 8.3], [-6.55, 3.78, 9.1], [-6.55, 6.3, 9.97], [-4.37, 5.04, 10.9], [-6.55, 3.78, 11.76], [-6.55, 6.3, 12.64], [-4.37, 5.04, 13.53], [-6.59, 3.78, 14.42], [-6.6, 6.29, 15.35], [-4.4, 5.04, 16.1], [-6.62, 3.78, 17.26], [-6.54, 6.29, 18.05], [-4.39, 4.95, 18.67], [-8.73, 2.51, 7.5], [-6.55, 1.25, 8.3], [-8.73, 7.56, 9.1], [-8.73, 2.52, 9.97], [-6.55, 1.26, 10.9], [-8.73, 7.56, 11.76], [-8.73, 2.52, 12.64], [-6.55, 1.26, 13.53], [-8.72, 0.0, 14.45], [-8.7, 2.53, 15.39], [-6.61, 1.26, 16.21], [-8.71, 0.03, 17.33], [-0.02, 2.54, 18.26], [-6.33, 1.39, 18.89], [-2.18, 6.29, 7.5], [-8.73, 5.04, 8.3], [-2.18, 3.78, 9.1], [-2.18, 6.3, 9.97], [-8.73, 5.04, 10.9], [-2.18, 3.78, 11.76], [-2.18, 6.3, 12.64], [-0.0, 5.04, 13.53], [-2.15, 3.78, 14.39], [-2.15, 6.31, 15.29], [-8.72, 5.05, 16.26], [-2.13, 3.78, 17.04], [-2.24, 6.3, 17.86], [-0.11, 5.18, 19.1], [-8.49, 2.03, 30.9], [-1.47, 0.14, 30.26], [-6.45, 2.03, 29.93], [-5.18, 0.14, 29.75], [-3.2, 2.03, 29.86], [-7.77, 0.14, 29.51], [-0.95, 2.03, 29.12], [-3.21, 0.14, 28.6], [-4.96, 2.03, 28.12], [-0.89, 0.14, 27.79], [-7.71, 2.03, 27.78], [-6.31, 0.14, 27.64], [-2.58, 2.04, 27.31], [-4.29, 0.14, 26.5], [-0.61, 2.04, 26.12], [-7.96, 0.13, 25.97], [-5.99, 2.03, 25.91], [-1.89, 0.17, 25.58], [-3.66, 2.03, 25.29], [-6.03, 0.14, 24.7], [-7.92, 1.96, 24.29], [-3.76, 0.17, 23.96], [-1.72, 2.04, 23.83], [-0.37, 0.11, 23.64], [-5.46, 2.0, 23.48], [-6.96, 0.05, 22.69], [-3.46, 2.18, 22.4], [-2.09, 0.21, 22.13], [-8.57, 1.46, 21.68], [-4.64, 0.44, 21.6], [-6.36, 1.91, 21.28], [-0.75, 7.56, 19.92], [-1.85, 2.19, 20.83], [-7.36, 7.22, 20.29], [-4.23, 2.51, 20.19], [-4.33, 7.53, 19.33], [-8.49, 5.82, 30.9], [-1.47, 3.92, 30.26], [-6.45, 5.82, 29.93], [-5.18, 3.92, 29.75], [-3.2, 5.82, 29.86], [-7.77, 3.92, 29.51], [-0.95, 5.82, 29.12], [-3.21, 3.93, 28.6], [-4.96, 5.82, 28.12], [-0.89, 3.92, 27.79], [-7.71, 5.81, 27.78], [-6.31, 3.92, 27.64], [-2.58, 5.82, 27.31], [-4.29, 3.92, 26.5], [-0.61, 5.82, 26.12], [-7.96, 3.92, 25.97], [-5.99, 5.81, 25.91], [-1.89, 3.95, 25.58], [-3.66, 5.81, 25.29], [-6.09, 3.92, 24.57], [-7.86, 5.71, 24.15], [-3.79, 3.94, 24.02], [-1.75, 5.86, 23.92], [-0.5, 3.93, 23.74], [-5.44, 5.85, 23.46], [-7.3, 3.53, 22.6], [-3.5, 5.94, 22.39], [-2.17, 4.14, 22.13], [-0.4, 6.01, 21.76], [-4.98, 3.92, 21.96], [-6.98, 5.5, 21.7], [-0.15, 3.7, 20.97], [-2.55, 6.12, 20.34], [-6.55, 3.86, 19.93], [-5.11, 5.89, 20.72], [-2.32, 3.9, 19.42]], "relaxed_positions_A": [[-4.36, 2.51, 7.5], [-2.18, 1.25, 8.3], [-4.36, 7.56, 9.1], [-4.37, 2.52, 9.97], [-2.18, 1.26, 10.9], [-4.37, 7.56, 11.76], [-4.37, 2.52, 12.64], [-2.18, 1.26, 13.53], [-4.38, 7.57, 14.38], [-4.39, 2.53, 15.25], [-2.14, 1.26, 16.13], [-4.42, 7.55, 16.98], [-4.37, 2.54, 17.75], [-2.35, 1.27, 18.7], [-6.55, 6.29, 7.5], [-4.37, 5.04, 8.3], [-6.55, 3.78, 9.1], [-6.55, 6.3, 9.97], [-4.37, 5.04, 10.9], [-6.55, 3.78, 11.76], [-6.55, 6.3, 12.64], [-4.37, 5.04, 13.53], [-6.59, 3.77, 14.41], [-6.59, 6.29, 15.34], [-4.39, 5.05, 16.1], [-6.63, 3.79, 17.23], [-6.53, 6.27, 18.04], [-4.41, 4.95, 18.71], [-8.73, 2.51, 7.5], [-6.55, 1.25, 8.3], [-8.73, 7.56, 9.1], [-8.73, 2.52, 9.97], [-6.55, 1.26, 10.9], [-8.73, 7.56, 11.76], [-8.73, 2.52, 12.64], [-6.55, 1.26, 13.53], [-8.72, -0.0, 14.43], [-8.7, 2.54, 15.37], [-6.62, 1.26, 16.22], [-8.72, 0.02, 17.28], [-0.01, 2.56, 18.23], [-6.4, 1.4, 18.88], [-2.18, 6.29, 7.5], [-8.73, 5.04, 8.3], [-2.18, 3.78, 9.1], [-2.18, 6.3, 9.97], [-8.73, 5.04, 10.9], [-2.18, 3.78, 11.76], [-2.18, 6.3, 12.64], [0.0, 5.04, 13.53], [-2.15, 3.8, 14.39], [-2.16, 6.31, 15.29], [-8.71, 5.06, 16.25], [-2.13, 3.78, 17.05], [-2.22, 6.3, 17.88], [-0.08, 5.17, 19.09], [-8.44, 2.03, 30.96], [-1.43, 0.14, 30.32], [-6.4, 2.03, 29.99], [-5.14, 0.14, 29.82], [-3.15, 2.03, 29.93], [-7.72, 0.14, 29.58], [-0.9, 2.03, 29.18], [-3.16, 0.14, 28.66], [-4.91, 2.03, 28.18], [-0.84, 0.14, 27.85], [-7.66, 2.03, 27.84], [-6.27, 0.14, 27.7], [-2.54, 2.03, 27.37], [-4.24, 0.14, 26.56], [-0.56, 2.04, 26.19], [-7.91, 0.13, 26.03], [-5.94, 2.03, 25.98], [-1.85, 0.16, 25.65], [-3.61, 2.03, 25.35], [-6.02, 0.13, 24.73], [-7.9, 1.96, 24.35], [-3.73, 0.16, 24.02], [-1.71, 2.04, 23.9], [-0.35, 0.12, 23.65], [-5.42, 1.99, 23.53], [-6.95, 0.05, 22.71], [-3.42, 2.18, 22.43], [-2.06, 0.21, 22.16], [-8.54, 1.45, 21.68], [-4.58, 0.43, 21.65], [-6.31, 1.89, 21.3], [-0.71, 7.55, 19.92], [-1.82, 2.16, 20.81], [-7.31, 7.19, 20.3], [-4.24, 2.46, 20.19], [-4.34, 7.55, 19.36], [-8.44, 5.81, 30.96], [-1.43, 3.92, 30.32], [-6.4, 5.81, 29.99], [-5.14, 3.92, 29.82], [-3.15, 5.81, 29.93], [-7.72, 3.92, 29.58], [-0.9, 5.81, 29.18], [-3.16, 3.92, 28.66], [-4.91, 5.81, 28.18], [-0.84, 3.92, 27.85], [-7.66, 5.81, 27.84], [-6.27, 3.92, 27.7], [-2.54, 5.82, 27.37], [-4.24, 3.92, 26.56], [-0.56, 5.82, 26.19], [-7.91, 3.91, 26.03], [-5.94, 5.81, 25.98], [-1.85, 3.94, 25.65], [-3.61, 5.81, 25.35], [-6.09, 3.91, 24.59], [-7.87, 5.7, 24.19], [-3.77, 3.94, 24.06], [-1.74, 5.86, 23.95], [-0.52, 3.94, 23.71], [-5.42, 5.85, 23.5], [-7.3, 3.49, 22.62], [-3.49, 5.94, 22.42], [-2.18, 4.15, 22.08], [-0.37, 5.98, 21.79], [-4.96, 3.9, 21.96], [-6.96, 5.48, 21.76], [-0.13, 3.68, 20.94], [-2.55, 6.13, 20.36], [-6.54, 3.86, 19.93], [-5.11, 5.91, 20.75], [-2.32, 3.92, 19.44]], "largest_force_eV_per_A": 0.017}, "run_times": ["structure search with the learned potential PET-MAD and D3 (128 atoms): 595 s on 16 vCPUs (AMD EPYC).", "r²SCAN+rVV10 relaxation of a slab in our DFT code, 8 runs (56 to 128 atoms): 50 to 463 s each on 16 vCPUs (AMD EPYC).", "r²SCAN+rVV10 single point of a slab in our DFT code, 8 runs (56 to 128 atoms): 44 to 354 s each on 16 vCPUs (AMD EPYC)."]}